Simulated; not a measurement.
{"formula": "SrIrO3", "space_group": "C2/c", "property": "vacancy", "of": {"defect": "Sr vacancy", "site": ["Sr", "8f", 0.0156, 0.3337, 0.6003], "charge": 0}, "method": {"name": "r²SCAN supercell, relaxed in a fixed cell", "program": "dft", "known_error": "In 25 pure metals the vacancy's energy was 0.3 eV from the measured one on average and up to 1.1 eV off; no alloy or metallic compound was checked, and of magnetic compounds only two oxides, whose O vacancies were 0.3 and 0.9 eV too high."}, "notes": ["It is in a ferromagnetic supercell of 90 atoms that repeats every 9.6 Å.", "In the compound the chemical potential of Sr is at most its element's, and wherever it is lower, the vacancy costs less by as much.", "An element's sites are numbered in the order in which the structure lists them.", "The values leave out spin–orbit coupling.", "The remaining notes are on the crystal's structure and ground state.", "A real form can lie above another if it is made at high pressure or temperature. DFT can also misrank two forms, as r²SCAN puts rutile above anatase, and hcp Co above bcc.", "Without a U, r²SCAN can turn an insulating oxide or halide with moments into a metal.", "r²SCAN can give a metal moments that are too large, or that the real one lacks, and can choose the wrong order."], "caution": "The crystal's structure or ground state is in some doubt; see the notes after the results.", "structure": {"cell": {"a": 5.612, "b": 9.569, "c": 14.219, "beta": 93.4}, "sites": [["Sr", "4e", 0, 0.0079, 0.25], ["Sr", "8f", 0.0156, 0.3337, 0.6003], ["Ir", "4a", 0, 0, 0], ["Ir", "8f", 0.021, 0.336, 0.1538], ["O", "4e", 0, 0.4953, 0.25], ["O", "8f", 0.0773, 0.1491, 0.094], ["O", "8f", 0.1738, 0.0939, 0.8999], ["O", "8f", 0.1972, 0.403, 0.455], ["O", "8f", 0.231, 0.2644, 0.2646]], "relaxed_in": "r²SCAN", "starting_structure": "a calculated one from the Materials Project"}, "values": {"formation_energy_with_its_atom_put_in_its_element_eV": 6.48, "the_same_with_no_atom_moved_eV": 7.18, "element_as": "fcc Sr (space group Fm-3m, ferromagnetic in r²SCAN, unlike the real metal; the moments lower that metal by about 8 meV per Sr atom)", "change_of_net_moment_muB": 2.2}, "ground_state": {"method": "r²SCAN", "program": "dft", "energy_above_hull_meV_per_atom": 36, "magnetic_order": "ferromagnetic"}, "notes_on_the_results": {"notes": ["Of the sites that DFT relaxed, the cheapest is Sr2.", "Relaxing moves the nearest atoms: 7 O by 0.02 to 0.28 Å outwards.", "A learned potential (PET-OMat) gave DFT its first guesses, and found no other low minimum by pushing the atoms around this vacancy. Also relaxed: Sr1, 0.01 eV higher (its largest move is O's 0.40 Å and its shortest new contact is O–Sr at 2.80 Å).", "The remaining notes are on the crystal's structure and ground state.", "The crystal lies 36 meV per atom above another structure of this formula, one built by analogy with a form of CaIrO₃, in space group Cmcm.", "The ground state leaves out spin–orbit coupling, which is strong on Ir, and can change or remove the moments, and with them the order and any gap.", "A further run with spin–orbit coupling ended with markedly other moments than the ground state's, which may or may not be the coupling's doing."]}, "run_times": {"this_property": ["The learned potential PET-OMat, relaxations of a supercell with a vacancy (89 atoms, 2 defect positions): 4.3 min on 16 vCPUs (AMD EPYC).", "r²SCAN relaxation in a fixed cell, 4 runs (18 k-points, spin-polarised): from 4.0 min (90 atoms, 5 steps) to 5.7 min (89 atoms, 7 steps) on 16 vCPUs (AMD EPYC), summing to 20 min.", "r²SCAN single point, 4 runs (spin-polarised): from 22 s (30 atoms, 54 k-points) to 2.6 min (89 atoms, 18 k-points) on 16 vCPUs (AMD EPYC), summing to 6.8 min.", "r²SCAN single point, 3 runs (128 k-points, spin-polarised): from 6.2 min (89 atoms) to 9.2 min (90 atoms) on 32 vCPUs (AMD EPYC), summing to 23 min.", "Together these used 21 vCPU-hours.", "Its runs, timed or not, include those on the perfect crystal, but not any shared ones behind its element's energy."]}}